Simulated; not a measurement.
{"formula": "Ca6N3IF2", "space_group": "P-3m1", "property": "effective masses", "method": {"name": "r²SCAN without spin–orbit coupling or phonons, as the bare bands' conductivity masses, averaged over each edge's carriers at 300 K", "program": "The DFT code and BoltzTraP2 26.3.1", "known_error": "In our tests against HSE06 with spin–orbit coupling, r²SCAN's mean masses were 8% off for the electrons of 12 semiconductors and 13% off for the holes of nine, which were mostly too light."}, "notes": ["A carrier's mass is the harmonic mean over directions.", "The distance to the next band is the least at one k-point, among the states within 0.1 eV of the edge.", "Spin–orbit coupling on its heavy atoms can change the masses markedly.", "Spin–orbit coupling splits a degenerate valence top, and can make the holes' density-of-states mass lighter.", "Values are capped at 50 mₑ. A heavier mass is only rough, and the interpolation's noise can make it far too light.", "The remaining notes are on the crystal's structure and ground state.", "The gap in r²SCAN is typically 20 to 30% too narrow, by our tests.", "With spin–orbit coupling a gap in r²SCAN is usually too narrow, so it needn't be nearer the real one than the gap without."], "structure": {"cell": {"a": 3.63, "c": 18.588}, "sites": [["Ca", "2c", 0, 0, 0.2346], ["Ca", "2d", "1/3", "2/3", 0.0659], ["Ca", "2d", "1/3", "2/3", 0.6336], ["N", "1a", 0, 0, 0], ["N", "2d", "1/3", "2/3", 0.3004], ["I", "1b", 0, 0, 0.5], ["F", "2d", "1/3", "2/3", 0.8498]], "relaxed_in": "r²SCAN", "starting_structure": "a calculated one, made by putting other elements into a structure from the Materials Project or the Crystallography Open Database and relaxing it with the learned potential PET-OMat"}, "values": {"electron_mass_mₑ": 0.51, "electron_masses_by_direction_mₑ": {"in the ab plane": 0.5, "along c": 0.54}, "electron_density_of_states_mass_mₑ": 0.48, "effective_density_of_conduction_states_at_300_K_per_cm3": 8.5e+18, "conduction_bottom_at": "Γ", "distance_to_the_next_conduction_band_eV": 0.38, "hole_mass_mₑ": 1.1, "hole_masses_by_direction_mₑ": {"in the ab plane": 0.74, "along c": "over 50"}, "hole_density_of_states_mass_mₑ": 2.2, "effective_density_of_valence_states_at_300_K_per_cm3": 8.1e+19, "valence_top_at": "Γ", "distance_to_the_next_valence_band_eV": 0.0}, "ground_state": {"method": "r²SCAN", "program": "dft", "energy_above_hull_meV_per_atom": 28, "magnetic_order": "none"}, "notes_on_the_results": {"notes": ["Holes, whose edge lies at Γ: 0.74 mₑ in the ab plane and 3400 along c, with a harmonic mean of 1.12. Their density-of-states mass, with all bands and valleys, is 2.18 mₑ. Two bands meet at the edge, to within 5 meV."]}, "run_times": {"this_property": ["r²SCAN single point with band energies, 5 runs (12 atoms, 98 k-points): from 17 s (bands at 1 k-point) to 43 s (bands at 75 k-points) on 4 vCPUs (Intel Xeon), summing to 2.4 min.", "r²SCAN single point with band energies, 2 runs (12 atoms, 98 k-points, bands at 320 k-points): 12 to 19 s each on 16 vCPUs (Intel Xeon).", "BoltzTraP2, band interpolation and Boltzmann transport (12 atoms, 8 bands, 231 irreducible k-points): 11 s on 4 vCPUs (AMD EPYC).", "Together these used 18 vCPU-minutes."]}}